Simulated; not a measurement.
{"material": "amorphous Si₀.₉Zn₀.₁O₁.₉ on monolayer MoS₂", "family": "amorphous insulators on monolayer channels", "design": {"channel": "MoS2", "host": "Si", "guest": "Zn", "share": 0.1, "nitrogen": 0}, "what": "one cell of amorphous Si₀.₉Zn₀.₁O₁.₉", "formula": "Zn4O76Si36", "method": "Quenched from the melt with the learned potential PET-MAD, which also gave the vibrations, and relaxed with its cell in r²SCAN (our DFT code). The gap with vibrations is from one snapshot, so its difference from the gap at rest is noisy. A gap is at Γ. It passes over one filled level for every 20 anions, and up to as many empty ones that are spread over fewer than ten atoms. The optical permittivity is from r²SCAN in VASP.", "check_against_measurements": {"summary": "This method failed its check, against 20 barriers for holes by photoemission on MoS₂ and WS₂ of one or more layers. A change of insulator was 1.31 eV off (root mean square), where 0.5 was allowed and predicting no change gives 1.28. The values were 1.0 eV off, and the worst, one each of TiO₂ and ZnO, 2.5 eV. Three changes of channel on silica were 0.95 eV off, against 0.57. Six conduction edges by internal photoemission were from 0.4 eV too low to 1.4 eV too high. These figures are from before hydrogen was tethered to the anions in the melt. The channel's gap, which the barrier for electrons subtracts, is unchecked, as are the density, the permittivity and the bonds.", "properties": {}}, "caveats": ["By our own rule, a cell is partly crystallised if its cations' strongest Bragg peak is over half a perfect crystal's. Glassy ones have 0.15 to 0.4 of it, and some lie between.", "The hybrid's gaps of these glasses can miss those of real films by about 2 eV either way. Silica's is 9.9 eV against a measured 8.9 (Afanas'ev and Stesmans, 2000)."], "quench_ps": 13.8, "partly_crystallised": false, "density_g_cm3": 2.415, "optical_permittivity_zz": 2.211, "gap_ev": {"r2scan": 5.296, "hse06": 6.518, "dielectric_dependent_pbe0": 9.386, "dielectric_dependent_pbe0_with_vibrations": 8.929}, "cations": {"Si": {"anions_around": 4.0, "median_bond_angstrom": 1.617}, "Zn": {"anions_around": 2.25, "median_bond_angstrom": 1.769}}, "largest_force_left_ev_angstrom": 0.045, "structure_from_learned_potential": {"lattice_angstrom": [[11.942, 0.0, 0.0], [0.0, 11.942, 0.0], [0.0, 0.0, 11.942]], "sites_fractional": [["Si", 0.7598, 0.4654, 0.6896], ["O", 0.183, 0.9783, 0.9095], ["O", 0.8494, 0.5486, 0.2766], ["O", 0.4265, 0.4584, 0.6724], ["O", 0.3672, 0.7083, 0.6878], ["O", 0.9767, 0.9275, 0.9608], ["Si", 0.9285, 0.8885, 0.0808], ["Si", 0.6199, 0.226, 0.0851], ["O", 0.9784, 0.8354, 0.5451], ["Si", 0.8836, 0.0837, 0.2247], ["O", 0.3361, 0.4917, 0.8753], ["O", 0.2249, 0.392, 0.3514], ["Si", 0.3518, 0.2262, 0.0895], ["Zn", 0.2967, 0.6458, 0.8014], ["O", 0.3841, 0.254, 0.4151], ["O", 0.6532, 0.1961, 0.822], ["O", 0.5821, 0.6215, 0.8728], ["Zn", 0.1521, 0.9302, 0.3118], ["O", 0.9246, 0.1095, 0.3516], ["O", 0.3795, 0.8892, 0.5689], ["Si", 0.4146, 0.5225, 0.173], ["Si", 0.9819, 0.5157, 0.5768], ["O", 0.0165, 0.3959, 0.2749], ["O", 0.934, 0.6261, 0.5156], ["Si", 0.7238, 0.1086, 0.8983], ["Si", 0.056, 0.6191, 0.7941], ["O", 0.9471, 0.5061, 0.0898], ["O", 0.9629, 0.9814, 0.177], ["O", 0.9696, 0.5469, 0.8755], ["O", 0.6692, 0.2572, 0.2047], ["O", 0.3758, 0.7054, 0.4615], ["O", 0.8973, 0.1893, 0.1384], ["O", 0.949, 0.3344, 0.9657], ["O", 0.5876, 0.2454, 0.4879], ["Si", 0.3217, 0.1735, 0.7261], ["Si", 0.4013, 0.4002, 0.7918], ["O", 0.4217, 0.6133, 0.2721], ["O", 0.0582, 0.4539, 0.4856], ["O", 0.0098, 0.0972, 0.5657], ["Si", 0.0942, 0.3738, 0.3843], ["Si", 0.2676, 0.4567, 0.9941], ["O", 0.8745, 0.4428, 0.6214], ["Si", 0.3319, 0.3205, 0.3102], ["O", 0.2006, 0.1422, 0.6744], ["O", 0.5647, 0.6327, 0.6507], ["O", 0.0642, 0.5407, 0.6816], ["Si", 0.3049, 0.0293, 0.9366], ["Si", 0.4659, 0.19, 0.5041], ["O", 0.0658, 0.604, 0.2425], ["O", 0.6652, 0.1111, 0.0223], ["Si", 0.7004, 0.9235, 0.1696], ["Si", 0.499, 0.8788, 0.0088], ["Si", 0.0894, 0.0629, 0.6703], ["Si", 0.6443, 0.6628, 0.757], ["O", 0.0506, 0.1358, 0.9922], ["Si", 0.6454, 0.3247, 0.8645], ["O", 0.7541, 0.037, 0.2267], ["O", 0.4872, 0.517, 0.4729], ["Si", 0.0563, 0.0264, 0.9112], ["Si", 0.6636, 0.794, 0.3989], ["Si", 0.6266, 0.9158, 0.7793], ["O", 0.301, 0.5376, 0.098], ["Si", 0.0812, 0.8137, 0.6312], ["O", 0.5639, 0.9655, 0.6694], ["O", 0.8492, 0.1499, 0.9215], ["O", 0.7926, 0.8852, 0.0768], ["O", 0.5162, 0.5357, 0.0817], ["O", 0.3152, 0.2968, 0.7847], ["O", 0.377, 0.9362, 0.0031], ["O", 0.299, 0.2295, 0.2146], ["O", 0.6486, 0.4408, 0.613], ["O", 0.5861, 0.8768, 0.4701], ["O", 0.4752, 0.0575, 0.4775], ["O", 0.1356, 0.4403, 0.9842], ["O", 0.1885, 0.7577, 0.5662], ["O", 0.7267, 0.9948, 0.8261], ["Si", 0.0357, 0.122, 0.4334], ["O", 0.2884, 0.1278, 0.026], ["O", 0.5448, 0.9041, 0.885], ["Zn", 0.6309, 0.2546, 0.3464], ["Zn", 0.7662, 0.612, 0.1704], ["O", 0.3272, 0.3393, 0.0211], ["O", 0.14, 0.0484, 0.395], ["O", 0.6762, 0.7931, 0.7535], ["O", 0.5929, 0.68, 0.3842], ["O", 0.9626, 0.771, 0.3403], ["O", 0.4838, 0.7449, 0.0247], ["O", 0.6601, 0.3262, 0.9997], ["O", 0.0745, 0.2498, 0.4267], ["O", 0.4193, 0.4037, 0.2429], ["O", 0.5774, 0.9257, 0.1107], ["O", 0.7797, 0.7733, 0.4642], ["O", 0.4853, 0.2084, 0.0909], ["O", 0.021, 0.0691, 0.7873], ["Si", 0.9125, 0.7488, 0.4643], ["Si", 0.9679, 0.5112, 0.2241], ["O", 0.1613, 0.8031, 0.2392], ["O", 0.6926, 0.8352, 0.2727], ["O", 0.4154, 0.1932, 0.6303], ["O", 0.9745, 0.7679, 0.1219], ["Si", 0.9362, 0.2072, 0.0079], ["O", 0.7592, 0.5943, 0.7338], ["Si", 0.5009, 0.9459, 0.5493], ["Si", 0.5315, 0.5104, 0.6012], ["Si", 0.0452, 0.737, 0.2364], ["Si", 0.4672, 0.6301, 0.3982], ["O", 0.031, 0.7427, 0.7371], ["O", 0.7447, 0.3911, 0.8023], ["O", 0.6911, 0.6682, 0.0574], ["O", 0.5209, 0.3696, 0.8421], ["Si", 0.5705, 0.64, 0.0093], ["O", 0.1639, 0.6345, 0.871], ["O", 0.13, 0.9344, 0.665], ["Si", 0.3259, 0.7636, 0.5745], ["Si", 0.0012, 0.4593, 0.9752], ["O", 0.3574, 0.0806, 0.8204]]}, "structure_after_r2scan": {"lattice_angstrom": [[11.747, -0.315, -0.077], [-0.315, 12.604, 0.348], [-0.077, 0.348, 11.576]], "sites_fractional": [["Si", 0.7611, 0.4862, 0.7041], ["O", 0.1784, 0.9977, 0.9183], ["O", 0.859, 0.555, 0.2617], ["O", 0.4253, 0.4687, 0.6698], ["O", 0.3715, 0.7322, 0.6985], ["O", 0.9679, 0.9474, 0.9517], ["Si", 0.9187, 0.8983, 0.0722], ["Si", 0.6197, 0.214, 0.0923], ["O", 0.9718, 0.8221, 0.5506], ["Si", 0.8743, 0.0742, 0.2213], ["O", 0.3377, 0.472, 0.8722], ["O", 0.2318, 0.3778, 0.3816], ["Si", 0.3492, 0.2178, 0.1096], ["Zn", 0.3221, 0.6324, 0.8063], ["O", 0.4012, 0.2524, 0.432], ["O", 0.6555, 0.2078, 0.8138], ["O", 0.5622, 0.6314, 0.8735], ["Zn", 0.1395, 0.9606, 0.2804], ["O", 0.9109, 0.0973, 0.3523], ["O", 0.3926, 0.8738, 0.5253], ["Si", 0.408, 0.5151, 0.1809], ["Si", 0.9919, 0.5209, 0.5774], ["O", 0.0378, 0.4252, 0.277], ["O", 0.9497, 0.6224, 0.5], ["Si", 0.7108, 0.1125, 0.8923], ["Si", 0.0726, 0.6127, 0.7938], ["O", 0.9681, 0.5068, 0.0808], ["O", 0.9544, 0.9809, 0.1748], ["O", 0.9774, 0.5329, 0.8627], ["O", 0.6885, 0.2304, 0.2099], ["O", 0.3507, 0.6787, 0.4739], ["O", 0.8974, 0.1791, 0.1358], ["O", 0.9338, 0.3328, 0.9686], ["O", 0.6132, 0.2343, 0.5009], ["Si", 0.3361, 0.1687, 0.7327], ["Si", 0.4004, 0.3938, 0.7849], ["O", 0.3987, 0.6067, 0.2712], ["O", 0.0537, 0.4403, 0.4999], ["O", 0.0295, 0.0837, 0.5493], ["Si", 0.0938, 0.375, 0.394], ["Si", 0.2675, 0.4291, 0.9921], ["O", 0.8774, 0.4674, 0.6389], ["Si", 0.3374, 0.3186, 0.3301], ["O", 0.2235, 0.1198, 0.6695], ["O", 0.5635, 0.6415, 0.6454], ["O", 0.0871, 0.5533, 0.6728], ["Si", 0.3046, 0.0327, 0.9599], ["Si", 0.486, 0.1817, 0.5141], ["O", 0.0713, 0.6311, 0.23], ["O", 0.6462, 0.1098, 0.0177], ["Si", 0.6944, 0.9149, 0.1636], ["Si", 0.4825, 0.8679, 0.0116], ["Si", 0.101, 0.0534, 0.6642], ["Si", 0.6387, 0.6729, 0.7593], ["O", 0.05, 0.1502, 0.9807], ["Si", 0.6459, 0.3238, 0.8656], ["O", 0.7439, 0.024, 0.2198], ["O", 0.4945, 0.5263, 0.4661], ["Si", 0.0538, 0.0447, 0.9066], ["Si", 0.6637, 0.7957, 0.3982], ["Si", 0.6176, 0.9118, 0.7798], ["O", 0.295, 0.5039, 0.0988], ["Si", 0.0803, 0.8113, 0.6383], ["O", 0.5563, 0.9537, 0.6621], ["O", 0.8423, 0.1465, 0.9177], ["O", 0.7815, 0.8934, 0.0613], ["O", 0.5121, 0.5423, 0.0904], ["O", 0.3167, 0.2912, 0.7645], ["O", 0.3654, 0.9283, 0.0114], ["O", 0.2946, 0.2374, 0.233], ["O", 0.6512, 0.461, 0.6195], ["O", 0.6132, 0.8957, 0.4581], ["O", 0.4849, 0.0602, 0.4726], ["O", 0.1342, 0.4138, 0.9708], ["O", 0.1876, 0.7707, 0.5689], ["O", 0.7061, 0.0043, 0.8245], ["Si", 0.0338, 0.1277, 0.4155], ["O", 0.2928, 0.1078, 0.067], ["O", 0.5286, 0.8912, 0.8828], ["Zn", 0.6573, 0.234, 0.3562], ["Zn", 0.775, 0.6285, 0.1607], ["O", 0.3213, 0.3149, 0.0183], ["O", 0.1366, 0.0805, 0.3501], ["O", 0.6732, 0.7987, 0.7593], ["O", 0.5602, 0.7098, 0.3833], ["O", 0.9566, 0.7745, 0.3347], ["O", 0.4658, 0.7392, 0.0307], ["O", 0.6579, 0.3149, 0.0049], ["O", 0.0458, 0.2549, 0.4151], ["O", 0.4239, 0.4051, 0.2591], ["O", 0.566, 0.9122, 0.1132], ["O", 0.7734, 0.7491, 0.4668], ["O", 0.4848, 0.2079, 0.1183], ["O", 0.0266, 0.0804, 0.7738], ["Si", 0.9114, 0.7405, 0.4629], ["Si", 0.983, 0.5287, 0.2161], ["O", 0.1544, 0.8318, 0.2317], ["O", 0.7063, 0.8242, 0.267], ["O", 0.4424, 0.1763, 0.6461], ["O", 0.9637, 0.7828, 0.1125], ["Si", 0.9315, 0.2072, 0.0017], ["O", 0.7529, 0.6062, 0.7492], ["Si", 0.5112, 0.9437, 0.5303], ["Si", 0.5348, 0.523, 0.5996], ["Si", 0.0424, 0.7547, 0.2293], ["Si", 0.4478, 0.6324, 0.3981], ["O", 0.0386, 0.7325, 0.7478], ["O", 0.7454, 0.4047, 0.8157], ["O", 0.6831, 0.6848, 0.0556], ["O", 0.5205, 0.3634, 0.838], ["Si", 0.5584, 0.6485, 0.0137], ["O", 0.1824, 0.6202, 0.8748], ["O", 0.1208, 0.9279, 0.6771], ["Si", 0.3258, 0.7629, 0.5715], ["Si", 0.003, 0.4476, 0.9692], ["O", 0.3675, 0.098, 0.8505]]}, "run_times": ["r²SCAN and HSE06 on the channel in our DFT code, 2 runs (3 to 12 atoms): 8 to 30 s each on 16 vCPUs (AMD EPYC, Intel Xeon).", "melt, quench and vibrations of the glass with PET-MAD, 6 runs (116 atoms): 1,247 to 2,965 s each on 4 vCPUs (AMD EPYC, Intel Xeon).", "r²SCAN relaxation of the glass in our DFT code, 6 runs (116 atoms): 167 to 259 s each on 16 vCPUs (AMD EPYC, Intel Xeon).", "levels of the glass in our DFT code, once with HSE06 and twice with dielectric-dependent PBE0, 6 runs (116 atoms): 216 to 389 s each on 16 vCPUs (AMD EPYC, Intel Xeon).", "melt and quench of the film with PET-MAD, 16 runs (140 atoms): 1,826 to 2,728 s each on 4 vCPUs (AMD EPYC).", "relaxation of the sheet on the film with PET-MAD and D3, 16 runs (176 atoms): 410 to 1,169 s each on 4 vCPUs (AMD EPYC).", "r²SCAN+rVV10 relaxation of the stack in our DFT code, 16 runs (176 atoms): 52 to 173 s each on 16 vCPUs (AMD EPYC, Intel Xeon)."]}